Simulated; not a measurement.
{"formula": "K3UGe2O8", "space_group": "P-3m1", "property": "Bader charges", "method": {"name": "r²SCAN+U (U = 1 eV on uranium), with Bader's analysis of the density", "program": "our DFT code", "known_error": "In our tests on over 100 crystals, our DFT code's and VASP's mean charges of an element differed by 0.01 e in the median, and by about 0.3 e at most, in perchlorates, where our DFT code's match a calculation with all the electrons."}, "notes": ["A Bader charge is not an oxidation state: in a salt it's usually smaller, and in an alloy it also counts how the atoms share the space.", "Our own script averages the atoms' charges, and gives any maximum of the density on a bond between two like atoms of a non-metal or metalloid to those atoms.", "The values leave out spin–orbit coupling.", "The remaining notes are on the crystal's structure and ground state.", "The ground state's moments on uranium are the spins alone, without the orbital moments that spin–orbit coupling brings. The real moments on uranium, and their order, may be quite different, or they may vanish.", "In our tests on UO₂, CeO₂ and CeF₃, the gap in r²SCAN+U was about 1 to 3 eV too narrow (against the measured gaps in Chen and Kaltsoyannis, J. Phys. Chem. C 126, 11426, 2022; Lukens et al., Chemical Science, 2023; and Itoh et al., Journal of Luminescence, 2009).", "With spin–orbit coupling a gap in r²SCAN+U is usually too narrow, so it needn't be nearer the real one than the gap without.", "r²SCAN+U can choose the wrong magnetic order, or give one to a crystal that really has none."], "caution": "The crystal's structure or ground state is in some doubt; see the notes after the results.", "values": {"mean_charges_e": {"K": 0.86, "U": 2.9, "Ge": 2.41, "O": -1.29}, "mean_basin_volumes_Å3": {"K": 19.2, "U": 15.1, "Ge": 8.4, "O": 16.9}}, "structure": {"cell": {"a": 5.838, "c": 7.615}, "sites": [["K", "1a", 0, 0, 0], ["K", "2d", "1/3", "2/3", 0.3063], ["U", "1b", 0, 0, 0.5], ["Ge", "2d", "1/3", "2/3", 0.7638], ["O", "2d", "1/3", "2/3", 0.9835], ["O", "6i", 0.1729, 0.8271, 0.6631]], "relaxed_in": "r²SCAN+U (U = 1 eV on uranium)", "starting_structure": "a calculated one from the Alexandria database"}, "ground_state": {"method": "r²SCAN+U", "program": "our DFT code", "energy_above_hull_meV_per_atom": 51, "magnetic_order": "antiferromagnetic", "kind_of_order_is_decided_in_this_method": false}, "notes_on_the_results": {"notes": ["The remaining notes are on the crystal's structure and ground state.", "The magnetic order is undecided, since the lowest states are too close to rank with confidence.", "The gap depends on the order: in r²SCAN+U and on the same k-points, another state, with a net moment of 1.0 μB per formula unit, has a gap that is 0.09 eV narrower."]}, "run_times": {"this_property": ["Our DFT code, r²SCAN+U single point with Bader charges (28 atoms, 120 k-points, spin-polarised): 77 s on 16 vCPUs (Intel Xeon)."]}}